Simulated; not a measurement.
{"formula": "HfZrFe4", "space_group": "F-43m", "property": "optical response and colour of a metal", "method": {"name": "r²SCAN", "program": "dft", "known_error": "In our tests on 21 metals, its reflectance near 633 nm missed the measured one by 4 percentage points in the median, but by 19 to 28 in copper, TiN and AuAl₂, and in an earlier test by 38 in VN."}, "notes": ["The spectrum is that of independent particles, without local fields or spin–orbit coupling. The free electrons' damping isn't calculated, but taken as 0.1 eV. The transitions between bands are smeared by 0.1 eV, and their lifetimes, which would smooth peaks and dips, are left out.", "A reflectance is a flat surface's at normal incidence, and the colour is that of its mirror reflection in daylight. They and ε are means over polarisations. The film is free-standing and has that mean ε, and the sunlight is AM1.5G. The sphere is far smaller than the wavelength, and a value for a range is a mean over photon energy. The dip is the lowest clear local minimum from 390 to 750 nm, and its place is only rough.", "These are the figures of the magnetic order that is given, and can change much with that order. The plasma energy and colour can be far off if the moments are false.", "The lowest plasmon is taken as the first energy at which ε₁ rises through zero with an ε₂ under 2, or under 5 if that zero is sharp. The strongest peak of energy loss can lie far higher. Over 8 eV ε₁ often grazes zero, so the plasmon can be many eV wide, and another zero could have counted. Its energy hasn't been tested against measurement.", "The remaining notes are on the crystal's structure and ground state.", "r²SCAN puts the magnetic metals Cr, Fe and Co too low in energy beside many of their compounds, so one that has been made can seem unstable, most of all where that element is among its competing phases.", "r²SCAN can give a metal moments that are too large, or that the real one lacks, and can choose the wrong order."], "values": {"unscreened_plasma_energy_of_free_electrons_eV": 3.83, "lowest_plasmon_eV": 17.76, "interband_onset_eV": null, "reflectance_percent": {"450 nm": 55, "550 nm": 59, "633 nm": 60, "650 nm": 60}, "permittivity_at_633_nm": {"ε1": 0.47, "ε2": 31}, "dip_in_reflectance": {"wavelength_nm": 390, "reflectance_percent": 48}, "interband_ε2": {"0.5 eV": 22, "0.75 eV": 28, "1 eV": 42, "1.25 eV": 33, "1.5 eV": 35, "2 eV": 30, "3 eV": 14, "5 eV": 9.3}, "colour_CIELAB": {"L*": 82, "a*": -2, "b*": 4, "C*": 4}, "sunlight_absorbed_by_an_opaque_piece_percent": 41, "daylight_through_a_10_nm_film_percent": 16, "absorption_of_a_small_sphere_in_water_um2_per_um3": {"400 to 700 nm": 13, "700 to 1350 nm": 3.5}, "mean_interband_ε2_from_800_to_2500_nm": 33}, "structure": {"cell": {"a": 7.065}, "sites": [["Hf", "4a", 0, 0, 0], ["Zr", "4c", 0.25, 0.25, 0.25], ["Fe", "16e", 0.6252, 0.6252, 0.6252]], "relaxed_in": "r²SCAN", "starting_structure": "a calculated one from the Materials Project"}, "ground_state": {"method": "r²SCAN", "program": "dft", "energy_above_hull_meV_per_atom": 3, "magnetic_order": "ferrimagnetic"}, "notes_on_the_results": {"notes": ["The mean ε₁ first rises through zero at 0.56 eV, but with an ε₂ of 32 that is too damped to count as a plasmon. The lowest zero that is sharp, or has little loss, is the plasmon at 17.76 eV.", "Up to 8 eV, the mean ε₂ of the transitions between bands has a local peak of 42 at 1.0 eV. It is already over 1 at 0.3 eV, the lowest energy that is looked at, so no onset is given. A clear window, in which it stays under 1 just above the plasmon, is looked for only where the plasmon lies under 5 eV.", "The absorption of a small sphere of it in water has no strong, clear peak between 0.5 and 5 eV, but rises to 58 μm² per μm³ by 5 eV. The sphere's plasmon needs ε₁ near −3.5 and a small ε₂."]}, "run_times": {"this_property": ["r²SCAN single point with independent-particle optics (6 atoms, 1,024 k-points, 58 empty bands, k·p interpolation between the k-points, spin-polarised): 7.6 min on 4 vCPUs (AMD EPYC)."]}}